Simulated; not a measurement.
{"formula": "Pd3Cu7", "space_group": "C2/m", "property": "orbital make-up of the electronic states", "method": {"name": "r²SCAN, with Löwdin's projections of the states", "program": "our DFT code", "known_error": "In our tests on 61 crystals, our DFT code and VASP agreed within 0.05 eV on a centre and 1 point on a share nine times in ten, but another choice of orbitals often changes a share by 10 to 60% of itself, and typically moves a centre by 0.1 eV, or by 0.3 for an early metal's d and 0.7 for a metal's p."}, "notes": ["Our DFT code projects the states on free atoms' orbitals, made orthogonal by Löwdin's method, and our own script averages over energy, so counts and shares are approximate.", "A shell's centre is the mean energy of the middle 80% of its filled states, over all its element's atoms, and its marks are the means around their 10% and 90% points. Its count includes its share of the bonds, so a formally empty shell has one too.", "Energies are from the Fermi level, and states are counted down to −12 eV. A shell may have gaps between its marks, so its centre is a mean and needn't be a level. Weight in a distant band can pull a mark far out, and the centre too.", "Densities of states are of both spins, and are converged to about 5%, except beside narrow peaks and in dips. Those at the Fermi level are averaged over about 0.1 eV, so beside a steep edge they take in its tail."], "caution": "Some of these results are doubtful; see the notes after them.", "values": {"filled_shells": {"Pd 4d": {"electrons_per_atom": 9.5, "centre_eV": -2.91, "lower_mark_eV": -4.9, "upper_mark_eV": -0.9}, "Cu 3d": {"electrons_per_atom": 9.8, "centre_eV": -2.47, "lower_mark_eV": -4.1, "upper_mark_eV": -1.2}}, "states_at_the_fermi_level_per_eV_per_atom": 0.3, "mean_states_per_eV_per_atom_in_ranges_from_the_fermi_level": {"−1.5 to 0 eV": 1.49, "−0.3 to 0 eV": 0.34, "0 to 0.3 eV": 0.27, "0 to 1.5 eV": 0.25}, "shares_at_the_fermi_level_percent": {"Cu 3d": 29, "Pd 4d": 20, "the rest": 51}, "states_at_the_fermi_level_per_eV_per_atom_of_its_element": {"Pd 4d": 0.2, "Cu 3d": 0.13}}, "structure": {"cell": {"a": 13.3, "b": 3.747, "c": 5.191, "beta": 103.64}, "sites": [["Pd", "2a", 0, 0, 0], ["Pd", "4i", 0.197, 0, 0.6084], ["Cu", "2c", 0, 0, 0.5], ["Cu", "4i", 0.1997, 0, 0.1011], ["Cu", "4i", 0.4001, 0, 0.194], ["Cu", "4i", 0.4019, 0, 0.6952]], "relaxed_in": "r²SCAN", "starting_structure": "a calculated one from the Alexandria database"}, "ground_state": {"method": "r²SCAN", "program": "our DFT code", "energy_above_hull_meV_per_atom": 4, "magnetic_order": "none"}, "notes_on_the_results": {"notes": ["Within 1.5 eV of the Fermi level the density of states, per eV and atom and averaged over about 0.1 eV, is highest (2.98) at −1.35 eV. Within 1.5 eV of the Fermi level it is lowest (0.21) at +0.90 eV.", "The rest of the states lies in shells that aren't named, such as most elements' outer s, or in no orbital, as between the atoms. At the Fermi level it is so large that the named shells are a poor description. Most metals' empty p shells aren't projected on, so their neighbours' counts and shares take in part of that weight."]}, "run_times": {"this_property": ["Our DFT code, r²SCAN single point with density of states (10 atoms, 700 k-points, 4,212-point k-mesh for the density of states): 74 s on 16 vCPUs (AMD EPYC)."]}}